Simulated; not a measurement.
{"formula": "As2S3", "space_group": "R-3m", "property": "effective masses", "method": {"name": "r²SCAN+rVV10 without spin–orbit coupling or phonons, as the bare bands' conductivity masses, averaged over each edge's carriers at 300 K", "program": "The DFT code and BoltzTraP2 26.3.1", "known_error": "In our tests against HSE06 with spin–orbit coupling, r²SCAN's mean masses were 8% off for the electrons of 12 semiconductors and 13% off for the holes of nine, which were mostly too light."}, "notes": ["A carrier's mass is the harmonic mean over directions.", "The distance to the next band is the least at one k-point, among the states within 0.1 eV of the edge.", "Coordinates of k are in the reciprocal axes of the conventional cell."], "caution": "Some of these results are doubtful; see the notes after them.", "structure": {"cell": {"a": 3.609, "c": 27.071}, "sites": [["As", "6c", 0, 0, 0.3955], ["S", "3a", 0, 0, 0], ["S", "6c", 0, 0, 0.2211]], "relaxed_in": "r²SCAN+rVV10", "starting_structure": "a calculated one from the Open Quantum Materials Database"}, "values": {"electron_mass_mₑ": 0.29, "electron_masses_by_direction_mₑ": {"in the ab plane": 0.2, "along c": 3.2}, "electron_density_of_states_mass_mₑ": 0.52, "effective_density_of_conduction_states_at_300_K_per_cm3": 9.4e+18, "conduction_bottom_at": "Γ", "distance_to_the_next_conduction_band_eV": 0.18, "hole_mass_mₑ": 0.56, "hole_masses_by_direction_mₑ": {"in the ab plane": 0.55, "along c": 0.57}, "hole_density_of_states_mass_mₑ": 2.5, "effective_density_of_valence_states_at_300_K_per_cm3": 9.7e+19, "valence_top_at": "near k = (0.2, 0, 1.25)", "distance_to_the_next_valence_band_eV": 0.39}, "ground_state": {"method": "r²SCAN+rVV10", "program": "dft", "energy_above_hull_meV_per_atom": 100, "magnetic_order": "none"}, "notes_on_the_results": {"notes": ["HSE06 puts the valence top at Γ, so the holes' masses may differ from these.", "The remaining notes are on the crystal's structure and ground state.", "The crystal lies 100 meV per atom above another structure of this formula, a measured one (COD 9008211) in space group P2_1/c.", "At its size, the gap in r²SCAN+rVV10 is typically 20 to 40% too narrow, by our tests, and can be under half the real one."]}, "run_times": {"this_property": ["r²SCAN+rVV10 single point with band energies, 3 runs (5 atoms, 338 k-points): from 6 s (bands at 1 k-point) to 12 s (bands at 250 k-points) on 4 vCPUs (AMD EPYC), summing to 26 s.", "r²SCAN+rVV10 single point with band energies, 3 runs (5 atoms, 338 k-points): from 5 s (bands at 279 k-points) to 8 s (bands at 320 k-points) on 16 vCPUs (AMD EPYC), summing to 20 s.", "BoltzTraP2, band interpolation and Boltzmann transport (5 atoms, 5 bands, 569 irreducible k-points): 9 s on 4 vCPUs (AMD EPYC).", "Together these used 7.7 vCPU-minutes."]}}